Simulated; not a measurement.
{"formula": "PbO", "space_group": "Pbcm", "property": "point defect", "of": {"defect": "F on O's site"}, "method": {"name": "DD-RSH-CAM supercell at one k-point, with the atoms held where r²SCAN+rVV10 left them after a search in PBEsol, and corrected for its size", "program": "VASP 6.6.1, with our DFT code for the band gap and the permittivities, and pydefect 0.10.1 for the correction", "known_error": "Seventeen donors' levels were 0.19 eV from measured ones on average, but the six deeper than 0.1 eV were 0.4 off and the worst 1.7."}, "notes": ["VASP then ran DD-RSH-CAM on four of the defect's structures and on the perfect cell, with the atoms held. Those are the states that were stable in r²SCAN or might become so, and the hybrid hasn't tested any other charge. The valence-band top is the perfect cell's highest level, moved by r²SCAN's step from its k-point to the true top, and the gap of 3.4 eV is DD-RSH-CAM's by our DFT code. These values leave out spin–orbit coupling, which narrows the ground state's gap by 0.12 eV. DD-RSH-CAM's share of exact exchange falls from 100% at short range to 16% at long range, which is the inverse of the crystal's electronic permittivity, and is half way between at 0.4 Å.", "Only the nearest neighbours are listed, so longer bonds may be left out.", "The remaining notes are on the crystal's structure and ground state.", "The crystal's relaxation began in space group Pca2_1 with 8 atoms in the primitive cell, and ended within 0.03 Å of the higher symmetry of space group Pbcm.", "The gap in r²SCAN+rVV10 is typically 20 to 30% too narrow, by our tests.", "With spin–orbit coupling a gap in r²SCAN+rVV10 is usually too narrow, so it needn't be nearer the real one than the gap without."], "caution": "Some of these results are doubtful; see the notes after them.", "values": {"host_band_gap_eV": 3.38, "stable_charges": [1, -1], "further_charges_may_be_stable": true, "transition_levels": [{"charges": "+1/-1", "above_valence_band_eV": 3.35, "below_conduction_band_eV": 0.03}]}, "structure": {"cell": {"a": 5.93, "b": 5.508, "c": 4.706}, "sites": [["Pb", "4d", 0.2298, 0.0109, 0.25], ["O", "4d", 0.1329, 0.407, 0.25]], "relaxed_in": "r²SCAN+rVV10", "starting_structure": "a calculated one from the Materials Project"}, "ground_state": {"method": "r²SCAN+rVV10", "program": "our DFT code", "energy_above_hull_meV_per_atom": 0, "magnetic_order": "none"}, "notes_on_the_results": {"notes": ["Charges from +1 to −1 were calculated, in a supercell of 64 atoms whose images lie 11.1 Å apart. There, at one mean-value k-point, away from Γ, VASP relaxed twelve defect structures with PBEsol, and then, with r²SCAN+rVV10, the best at each charge that the defect held. A relaxation stops, often at its first step in the second functional, once it is predicted to gain under 4 meV more in the first or 8 meV in the second, and that gain is counted. One that runs out of steps may have up to 50 meV left. The size correction (after Kumagai and Oba) uses a static permittivity of 9 to over 200 by axis.", "As the Fermi level rises through the gap, the defect's charge goes from +1 to −1. (+1/−1) lies 3.35 eV above the valence-band top and 0.03 eV below the conduction-band bottom. It takes more than one electron at once, but there the charge 0 lies 0.02 eV higher by a hydrogen-like estimate, so near that a negative U isn't shown.", "Counting from the valence-band top, the study from r²SCAN+rVV10's energies, in HSE06's gap of 3.0 eV, has (+1/−1) at 2.92 eV. That puts (+1/−1) 0.04 eV below HSE06's conduction-band bottom.", "At a charge of +1, it has 4 Pb at 2.33 to 2.61 Å, where O had 4 Pb at 2.23 to 2.46 Å. At a charge of −1, it has 3 Pb at 2.40 to 2.58 Å, where O had 4 Pb at 2.23 to 2.46 Å (of which 3 Pb are now 2.95 to 3.30 Å away), and lies 1.8 Å off the site.", "The level (+1/−1) lies so near the conduction-band bottom that the charge −1 may not be stable. In our tests on nine oxides of Zn, Cd or main-group metals, DD-RSH-CAM's gap was always wider than the measured one, by 0.7 eV on average. So this gap may be too wide, and levels may lie nearer one edge or both than is given."]}, "run_times": {"this_property": ["Our DFT code, r²SCAN DFPT permittivity and Born charges with their ground state (8 atoms, 96 k-points, further k-points of its own for the field's response): 15 s on 16 vCPUs (AMD EPYC).", "Our DFT code, RPA@r²SCAN dielectric matrix at one q-point with its ground state (8 atoms, 4 k-points, 641 empty bands, 150 eV screening cutoff): 17 s on 16 vCPUs (AMD EPYC).", "Our DFT code, DD-RSH-CAM single point (8 atoms, 64 k-points): 37 s on 16 vCPUs (AMD EPYC).", "Our DFT code, DD-RSH-CAM's screened stand-in single point with band energies (8 atoms, 64 k-points, bands at 5 k-points): 62 s on 16 vCPUs (AMD EPYC).", "Our DFT code, r²SCAN single point, 2 runs (8 atoms): 5 s (72 k-points) and 8 s (240 k-points) on 4 vCPUs (AMD EPYC 9R45).", "Our DFT code, r²SCAN single point with band energies, 4 runs (8 atoms): from 6 s (72 k-points, bands at 15 k-points) to 11 s (72 k-points, bands at 91 k-points) on 4 vCPUs, summing to 37 s.", "Our DFT code, r²SCAN single point with band energies (8 atoms, 72 k-points, bands at 49 k-points): 4 s on 16 vCPUs (AMD EPYC).", "Our DFT code, HSE06 single point with band energies (8 atoms, 64 k-points, bands at 5 k-points): 53 s on 16 vCPUs (AMD EPYC).", "Our DFT code, r²SCAN DFPT Γ-point phonons, permittivity and Born charges with their ground state (8 atoms, 96 k-points, further k-points of its own for the field's response): 1.8 min on 4 vCPUs (Intel Xeon Platinum 8375C).", "Our DFT code, r²SCAN DFPT Γ-point phonons with their ground state (8 atoms, 384 k-points): 72 s on 4 vCPUs (AMD EPYC 9R45).", "pydefect, finite-size charge corrections, 18 runs: 2 to 4 s each on 4 vCPUs, summing to 52 s.", "Its runs, timed or not, include those on the perfect crystal, and the semilocal search for the defect's structures."]}}